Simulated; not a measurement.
{"formula": "BaCa2V2O8", "space_group": "R-3", "property": "orbital make-up of the electronic states", "method": {"name": "r²SCAN, with Löwdin's projections of the states", "program": "our DFT code", "known_error": "In our tests on 61 crystals, our DFT code and VASP agreed within 0.05 eV on a centre and 1 point on a share nine times in ten, but another choice of orbitals often changes a share by 10 to 60% of itself, and typically moves a centre by 0.1 eV, or by 0.3 for an early metal's d and 0.7 for a metal's p."}, "notes": ["Our DFT code projects the states on free atoms' orbitals, made orthogonal by Löwdin's method, and our own script averages over energy, so counts and shares are approximate.", "A shell's centre is the mean energy of the middle 80% of its filled states, over all its element's atoms, and its marks are the means around their 10% and 90% points. Its count includes its share of the bonds, so a formally empty shell has one too.", "What a shell has below the lowest energy that is counted, as in the 2s bands of N, O and F, is left out, so its count can be short.", "Energies are from the valence-band top, and states are counted down to −12 eV, or −17 for Ba 5p. A shell may have gaps between its marks, so its centre is a mean and needn't be a level. Weight in a distant band can pull a mark far out, and the centre too.", "The shares of the highest filled and the lowest empty state are means over any states that are degenerate with them. Those within 0.3 eV can differ, since a flatter band nearby can outweigh that state.", "The rest of the states lies in shells that aren't named, such as most elements' outer s, or in no orbital, as between the atoms. Most metals' empty p shells aren't projected on, so their neighbours' counts and shares take in part of that weight.", "The empty d shells of Ba and Ca are projected on for the shares, and not for the counts.", "The d shells of Ba and Ca are wide enough to take in part of the neighbours' states, so their weight in the filled states can be too high.", "These states are calculated without spin–orbit coupling, which would split Ba 5p.", "The remaining notes are on the crystal's structure and ground state.", "In our tests on thirteen oxides of pentavalent V, the gap in r²SCAN was from 13% narrower than the measured one to 30% wider, and more often wider."], "structure": {"cell": {"a": 5.562, "c": 19.838}, "sites": [["Ba", "3a", 0, 0, 0], ["Ca", "6c", 0, 0, 0.199], ["V", "6c", 0, 0, 0.4115], ["O", "6c", 0, 0, 0.3264], ["O", "18f", 0.0096, 0.4191, 0.2269]], "relaxed_in": "r²SCAN", "starting_structure": "a calculated one from the Open Quantum Materials Database"}, "values": {"filled_shells": {"Ba 5p": {"electrons_per_atom": 5.9, "centre_eV": -9.67, "lower_mark_eV": -9.8, "upper_mark_eV": -8.5}, "V 3d": {"electrons_per_atom": 3.0, "centre_eV": -2.74, "lower_mark_eV": -3.4, "upper_mark_eV": -1.8}, "O 2p": {"electrons_per_atom": 5.0, "centre_eV": -1.68, "lower_mark_eV": -3.1, "upper_mark_eV": -0.2}}, "shares_within_0.3_eV_of_the_valence_band_top_percent": {"O 2p": 95, "V 3d": 1, "Ba 5d": 1, "Ca 3d": 1, "the rest": 2}, "shares_within_0.3_eV_of_the_conduction_band_bottom_percent": {"V 3d": 68, "O 2p": 24, "Ca 3d": 4, "Ba 5d": 1, "the rest": 3}, "shares_of_the_highest_filled_state_percent": {"O 2p": 97, "Ba 5d": 1, "V 3d": 1, "the rest": 2}, "shares_of_the_lowest_empty_state_percent": {"V 3d": 70, "O 2p": 19, "Ca 3d": 6, "the rest": 4}}, "ground_state": {"method": "r²SCAN", "program": "our DFT code", "energy_above_hull_meV_per_atom": 0, "magnetic_order": "none"}, "notes_on_the_results": {"notes": ["The highest energy at which Ba 5p holds most of the states is −9.50 eV, and the next band begins 5.90 eV above that."]}, "run_times": {"this_property": ["Our DFT code, r²SCAN single point with density of states, 2 runs (13 atoms, 6×6×6 k-mesh, 12×12×12 k-mesh for the density of states): 21 to 22 s each on 16 vCPUs (AMD EPYC).", "Of these, the runs added for the analysis of the shells (methods run: r²SCAN) used 5.9 vCPU-minutes.", "Of these, the runs added for the analysis of the band edges (methods run: r²SCAN) used 5.6 vCPU-minutes.", "A calculation may also rest on runs that weren't added for it."]}}